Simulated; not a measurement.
{"formula": "CsVO2(SeO3)", "space_group": "P2_1", "property": "elastic stiffness", "method": {"name": "r²SCAN, from the stresses under strains of about 1% with the atoms relaxed, at 0 K", "program": "dft", "known_error": "In our tests of r²SCAN on semiconductors and insulators without moments, the bulk modulus was typically 6% from the measured one (167 crystals), and the shear modulus 4%, mostly too high (57)."}, "notes": ["The constants are the independent ones, in Voigt's notation, with x along a and y in the plane of a and b.", "The first three moduli are a polycrystal's, as Hill's means of Reuss's and Voigt's bounds, and they give the sound speeds and the Debye temperature. The hydrostatic bulk modulus is a single crystal's, in the limit of zero pressure. The minimum conductivity is Cahill's estimate of what vibrations alone would carry in the same solid fully disordered, at high temperature, and isn't the crystal's.", "An elastically stable crystal can still have unstable vibrations.", "The remaining notes are on the crystal's structure and ground state.", "In a chromate or an alkali metal's vanadate, the gap in r²SCAN can be too wide, as four were by 15 to 23% in our tests."], "structure": {"cell": {"a": 7.916, "b": 7.909, "c": 9.495, "beta": 92.67}, "sites": [["Cs", "2a", 0.0924, 0, 0.1338], ["Cs", "2a", 0.3779, 0.2345, 0.6089], ["V", "2a", 0.0802, 0.5425, 0.2691], ["V", "2a", 0.4291, 0.6758, 0.7643], ["Se", "2a", 0.1191, 0.7435, 0.5533], ["Se", "2a", 0.3823, 0.4643, 0.0715], ["O", "2a", 0.0043, 0.1035, 0.5428], ["O", "2a", 0.0282, 0.3092, 0.334], ["O", "2a", 0.0668, 0.1341, 0.8275], ["O", "2a", 0.1872, 0.4048, 0.1267], ["O", "2a", 0.2233, 0.5982, 0.6616], ["O", "2a", 0.2422, 0.6715, 0.2896], ["O", "2a", 0.3301, 0.5034, 0.9002], ["O", "2a", 0.4189, 0.8626, 0.6876], ["O", "2a", 0.4224, 0.0715, 0.3083], ["O", "2a", 0.4727, 0.2658, 0.0587]], "relaxed_in": "r²SCAN", "starting_structure": "a calculated one from the Materials Project"}, "values": {"bulk_modulus_GPa": 27.9, "shear_modulus_GPa": 12.3, "young_modulus_GPa": 32.1, "poisson_ratio": 0.31, "elastically_stable": true, "elastic_constants_GPa": {"C11": 34.0, "C12": 17.8, "C13": 18.5, "C22": 49.9, "C23": 29.1, "C33": 47.0, "C44": 17.8, "C55": 13.1, "C66": 11.7, "C15": 3.7, "C25": -2.1, "C35": 1.4, "C46": -3.4}, "density_g_per_cm3": 3.83, "hydrostatic_bulk_modulus_GPa": 26.8, "bulk_modulus_bounds_GPa": [26.8, 29.1], "shear_modulus_bounds_GPa": [11.7, 12.9], "universal_anisotropy_index": 0.61, "bulk_over_shear_modulus": 2.28, "young_moduli_along_x_y_z_GPa": [24.4, 29.3, 27.5], "linear_compressibilities_along_x_y_z_per_TPa": [21.7, 7.07, 8.53], "longitudinal_sound_speed_km_per_s": 3.4, "transverse_sound_speed_km_per_s": 1.79, "mean_sound_speed_km_per_s": 2.0, "debye_temperature_K": 225, "minimum_lattice_thermal_conductivity_W_per_m_K": 0.55}, "ground_state": {"method": "r²SCAN", "program": "dft", "energy_above_hull_meV_per_atom": 0, "magnetic_order": "none"}, "run_times": {"this_property": ["r²SCAN relaxation in a fixed cell for the elastic constants, 9 runs (32 atoms, 36 k-points): from 23 s (4 steps) to 84 s (7 steps) on 16 vCPUs (AMD EPYC), summing to 9.3 min."]}}